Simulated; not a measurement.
{"formula": "La4HfN5", "space_group": "I4", "property": "surface energy and work function", "of": {"face": "(1 0 1)", "terminations": ["La, with N at 0.55 Å, La at 0.86 Å, N at 1.33 Å and Hf at 1.92 Å beneath it as cut", "N, with La at 0.15 Å beneath it as cut"]}, "method": {"name": "r²SCAN on a slab", "program": "dft", "known_error": "In our r²SCAN tests, work functions were 0.2 eV too low on average and up to 0.7 (37 faces of 16 crystals), and five elements' mean surface energies within 21% of measurement; compounds' are untested."}, "notes": ["The surface stress is rough: in our test on one face of a metal, it went from 0.8 to 1.9 N/m with the mesh and the thickness.", "The slab's two sides differ, so its energy and stress are their means, and any pair of numbers is in the order of the terminations.", "The slab is bare and stoichiometric. A learned potential (PET-OMat) chose its cut and starting positions, from which r²SCAN relaxed it, with its middle held. A reconstruction may have been missed, and no other thickness was tried.", "The values leave out spin–orbit coupling."], "caution": "Some of these results are doubtful; see the notes after them.", "values": {"mean_surface_energy_J_per_m2": 1.02, "work_function_eV": [2.7, 1.62], "mean_tensile_surface_stress_averaged_over_directions_N_per_m": 1.4, "outer_atoms_move_out_from_slab_middle_A": [{"La": 0.01}, {"N": -0.19}]}, "structure": {"cell": {"a": 8.048, "c": 5.293}, "sites": [["La", "8c", 0.1065, 0.2997, 0], ["Hf", "2a", 0, 0, 0.459], ["N", "2a", 0, 0, 0.0735], ["N", "8c", 0.0899, 0.267, 0.5024]], "relaxed_in": "r²SCAN", "starting_structure": "a calculated one from the Alexandria database", "slab": {"atoms": 30, "thickness_A": 13.3, "surface_cell": {"a": 6.28, "b": 6.28, "gamma": 79.8}}}, "ground_state": {"method": "r²SCAN", "program": "dft", "energy_above_hull_meV_per_atom": 25, "magnetic_order": "none"}, "notes_on_the_results": {"notes": ["Those differ slightly, which adds to the error of any difference between the runs, and can by itself fail a check.", "The cut breaks 23.2 La–La (3.60 to 3.70 Å), 20.6 La–N (2.59 to 2.87 Å) and 10.3 La–Hf (3.53 to 3.84 Å) bonds per nm², for the two new faces together."]}, "run_times": {"this_property": ["The learned potential PET-OMat, first guess at the structure, which DFT may not use (10 atoms): 10 s on 4 vCPUs (Intel Xeon).", "The learned potential PET-OMat, screening and relaxations of candidate slabs, 3 runs (at most 112 atoms): from 60 s (1 face) to 4.4 min (14 faces) on 16 vCPUs, summing to 6.8 min.", "r²SCAN relaxation in a fixed cell, 2 runs (cell with vacuum): 1.9 min (50 atoms, 21 k-points, 7 steps) and 3.0 min (30 atoms, 36 k-points, 8 steps) on 16 vCPUs.", "r²SCAN single point, 5 runs: from 37 s (10 atoms, 1,215 k-points) to 6.3 min (50 atoms, 55 k-points, cell with vacuum) on 16 vCPUs, summing to 13 min.", "r²SCAN relaxation in a fixed cell (30 atoms, 42 k-points, cell with vacuum, 7 steps): 15 min on 16 vCPUs (Intel Xeon).", "r²SCAN single point (30 atoms, 99 k-points, cell with vacuum): 4.4 min on 16 vCPUs (Intel Xeon).", "Together these used 12 vCPU-hours.", "These runs were for 3 cuts of its faces together."]}}